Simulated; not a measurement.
{"formula": "CeRhAl4Si2", "space_group": "P4/mmm", "property": "orbital make-up of the electronic states", "method": {"name": "r²SCAN, with Löwdin's projections of the states", "program": "our DFT code", "known_error": "In our tests on 61 crystals, our DFT code and VASP agreed within 0.05 eV on a centre and 1 point on a share nine times in ten, but another choice of orbitals often changes a share by 10 to 60% of itself, and typically moves a centre by 0.1 eV, or by 0.3 for an early metal's d and 0.7 for a metal's p."}, "notes": ["Our DFT code projects the states on free atoms' orbitals, made orthogonal by Löwdin's method, and our own script averages over energy, so counts and shares are approximate.", "A shell's centre is the mean energy of the middle 80% of its filled states, over all its element's atoms, and its marks are the means around their 10% and 90% points. Its count includes its share of the bonds, so a formally empty shell has one too.", "Energies are from the Fermi level, and states are counted down to −12 eV, or −17 for Ce 5d, Al 3p and Si 3p. A shell may have gaps between its marks, so its centre is a mean and needn't be a level. Weight in a distant band can pull a mark far out, and the centre too.", "Densities of states are of both spins, and are converged to about 5%, except beside narrow peaks and in dips. Those at the Fermi level are averaged over about 0.1 eV, so beside a steep edge they take in its tail.", "The rest of the states lies in shells that aren't named, such as most elements' outer s, or in no orbital, as between the atoms. Most metals' empty p shells aren't projected on, so their neighbours' counts and shares take in part of that weight.", "The d shell of Ce is wide enough to take in part of the neighbours' states, so its weight in the filled states and at the Fermi level can be too high.", "These states are calculated without spin–orbit coupling, which would split Ce 4f.", "The remaining notes are on the crystal's structure and ground state.", "r²SCAN leaves the 4f electron of trivalent Ce at the Fermi level, which can make an insulator a metal. A partly filled 4f shell has several states in r²SCAN, and a calculation can end in one that is up to 0.1 eV per atom above the lowest.", "r²SCAN can give a metal moments that are too large, or that the real one lacks, and can choose the wrong order."], "caution": "The crystal's structure or ground state is in some doubt; see the notes after the results.", "structure": {"cell": {"a": 4.223, "c": 7.99}, "sites": [["Ce", "1a", 0, 0, 0], ["Rh", "1b", 0, 0, 0.5], ["Al", "4i", 0, 0.5, 0.332], ["Si", "2h", 0.5, 0.5, 0.1431]], "relaxed_in": "r²SCAN", "starting_structure": "a calculated one from the Materials Project"}, "values": {"filled_shells": {"Ce 5d": {"electrons_per_atom": 2.2, "centre_eV": -3.24, "lower_mark_eV": -8.3, "upper_mark_eV": -0.7}, "Ce 4f": {"electrons_per_atom": 1.3, "centre_eV": -0.46, "lower_mark_eV": -1.8, "upper_mark_eV": -0.1}, "Rh 4d": {"electrons_per_atom": 8.5, "centre_eV": -3.48, "lower_mark_eV": -5.2, "upper_mark_eV": -2.0}, "Al 3p": {"electrons_per_atom": 2.0, "centre_eV": -4.07, "lower_mark_eV": -8.8, "upper_mark_eV": -0.9}, "Si 3p": {"electrons_per_atom": 2.9, "centre_eV": -4.0, "lower_mark_eV": -7.5, "upper_mark_eV": -1.4}}, "states_at_the_fermi_level_per_eV_per_atom": 0.36, "mean_states_per_eV_per_atom_in_ranges_from_the_fermi_level": {"−1.5 to 0 eV": 0.36, "−0.3 to 0 eV": 0.41, "0 to 0.3 eV": 0.33, "0 to 1.5 eV": 1.02}, "shares_at_the_fermi_level_percent": {"Ce 4f": 37, "Al 3p": 23, "Ce 5d": 13, "Si 3p": 11, "Rh 4d": 2, "the rest": 13}, "states_at_the_fermi_level_per_eV_per_atom_of_its_element": {"Ce 5d": 0.37, "Ce 4f": 1.06, "Rh 4d": 0.066, "Al 3p": 0.17, "Si 3p": 0.17}}, "ground_state": {"method": "r²SCAN", "program": "our DFT code", "energy_above_hull_meV_per_atom": 0, "magnetic_order": "antiferromagnetic", "kind_of_order_is_decided_in_this_method": false}, "notes_on_the_results": {"notes": ["Within 1.5 eV of the Fermi level the density of states, per eV and atom and averaged over about 0.1 eV, is highest (1.95) at +1.25 eV. Within 1.5 eV of the Fermi level it is lowest (0.23) at −1.10 eV.", "The remaining notes are on the crystal's structure and ground state.", "The magnetic order is undecided, since the lowest states are too close to rank with confidence.", "In its magnetic order, a distortion strains the crystal by up to 0.5%, which is averaged out in the structure that is given."]}, "run_times": {"this_property": ["Our DFT code, r²SCAN single point with density of states, 2 runs (16 atoms, 1,152-point k-mesh for the density of states, spin-polarised): 49 s (225 k-points) and 95 s (637 k-points) on 16 vCPUs (AMD EPYC)."]}}